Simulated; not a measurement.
{"formula": "BaGd2S4", "space_group": "Pnma", "property": "Mössbauer parameters", "of": {"nucleus": "155Gd"}, "method": {"name": "r²SCAN+rVV10", "program": "dft", "known_error": "In our tests its isomer shifts missed 17 measured ones by 0.02 mm/s on average, of a range of 0.7."}, "notes": ["The parameters are for atoms at rest. Velocities are for the γ ray of 86.5 keV. The coupling is eQVzz, for the ground level's tabulated quadrupole moment Q of +1270 mb (Stone, IAEA, INDC(NDS)-0833, 2021). A site's number counts its element's sites in the structure's order.", "The isomer shift is against a source in SmPd₃, from the density at the nucleus by a straight line that is fitted to the measured shifts of 17 sites. Thirteen of those sites are in closely related silicides, and none is in an oxide. In our tests on three metals, Vzz was 0.4 to 1.6 times the measured one.", "Spin–orbit coupling is left out, which can move the gradients at and beside Gd. In our tests it moved some heavy elements' by next to nothing, and Bi's in Bi₂Se₃ by over half.", "The gradients are those of the magnetic state, whose order, uneven filling of the orbitals or slight distortion can give a site a gradient or an asymmetry that the structure's symmetry forbids.", "Where the asymmetry is near 1, the signs and Vzz's axis say little.", "The remaining notes are on the crystal's structure and ground state.", "The gap in r²SCAN+rVV10 is typically 20 to 30% too narrow, by our tests.", "r²SCAN+rVV10 can choose the wrong magnetic order, or give one to a crystal that really has none."], "caution": "The crystal's structure or ground state is in some doubt; see the notes after the results.", "values": {"sites": {"Gd1": {"isomer_shift_mm_per_s": 0.5, "quadrupole_coupling_mm_per_s": 3.39, "Vzz_1e21_V_per_m2": 7.71, "asymmetry": 0.53, "Vzz_axis": "at 70° to its shortest bond (to S)"}, "Gd2": {"isomer_shift_mm_per_s": 0.49, "quadrupole_coupling_mm_per_s": -1.04, "Vzz_1e21_V_per_m2": -2.36, "asymmetry": 0.95, "Vzz_axis": "along b"}}, "mean_isomer_shift_mm_per_s": 0.5}, "structure": {"cell": {"a": 12.236, "b": 4.077, "c": 14.593}, "sites": [["Ba", "4c", 0.2442, 0.25, 0.1605], ["Gd", "4c", 0.0717, 0.25, 0.3919], ["Gd", "4c", 0.0777, 0.25, 0.8972], ["S", "4c", 0.0798, 0.25, 0.5786], ["S", "4c", 0.2908, 0.25, 0.8318], ["S", "4c", 0.3725, 0.25, 0.5224], ["S", "4c", 0.4804, 0.25, 0.2827]], "relaxed_in": "r²SCAN+rVV10", "starting_structure": "a calculated one from the Materials Project"}, "ground_state": {"method": "r²SCAN+rVV10", "program": "dft", "energy_above_hull_meV_per_atom": 0, "magnetic_order": "antiferromagnetic", "kind_of_order_is_decided_in_this_method": false}, "notes_on_the_results": {"notes": ["No hyperfine field is given, since in our tests at Eu and Gd its contact part was 3 to 8 times the whole measured field.", "The remaining notes are on the crystal's structure and ground state.", "The magnetic order is undecided, since the lowest states are too close to rank with confidence.", "The gap depends on the order: in r²SCAN+rVV10 and on the same k-points, another state, with a net moment of 3.5 μB per formula unit, has a gap that is 0.06 eV narrower."]}, "run_times": {"this_property": ["r²SCAN+rVV10 single point with electric field gradients (28 atoms, 72 k-points, spin-polarised): 3.1 min on 16 vCPUs (AMD EPYC)."]}}